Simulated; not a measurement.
{"film": "amorphous In–Ga oxide (In:Ga = 1:2)", "defect": "a proton", "series": "Protons in whole cells of amorphous In–Ga–Zn oxides, from film to film", "method": "Plane-wave PAW DFT in our DFT code, at the one k-point (¼, ¼, ¼) and at the film's own fixed lattice. r²SCAN found the structures, with the middle of a smooth cutoff at 330 eV in the searches and then at 540 eV. HSE06, DD-PBE0 and HISS are single points at those structures, at 510 eV. DD-PBE0 has 1/ε∞ = 0.284 of exact exchange, by the film's calculated ε∞, and HISS is a double range-separated hybrid. An even number of electrons was relaxed without spin, and then tested for a lower magnetic state in r²SCAN, but not in the hybrids. \"HSE06, relaxed\" has each structure converged again in HSE06. The search alone was at the k-point (½, ½, ½). A site is named by the metals about its O in the perfect film. The proton was relaxed from three starts on every O, and from more on the lower ones, with no anneal of the film. The hydride was relaxed in holes throughout the cell, and again about the lowest. A minimum or a hop wasn't kept if its atoms that move over 0.5 Å are 20 or more, and form a chain across the cell, and so join their own images. A glass can relax for good when it's disturbed. So at low or limiting minima the defect was undone and the film relaxed, and any gain of over 0.05 eV was added back there, and at each minimum that is nearer to that film than to the first. That test can miss a gain, so a low site may still owe some of its depth to one. It can also find a gain that a form hadn't taken, which puts that form too high. At −1, H was also searched throughout the cell as a hydroxyl beside two electrons that metals trap, mostly by drawing two metals together as the O between them made way. That search was at (¼, ¼, ¼), and passed over any form whose undoing left the glass itself lower. Each such form has its own correction for images. It had no hops, so how fast it arises is unknown. Hops between those minima were then tried in rounds, the likeliest to carry the flow first, by nudged elastic bands or from guessed saddles, and each saddle was converged and relaxed down both sides. It gets the lesser of their gains, and lies no lower than either. A converged elastic band also joins its own ends, at its top, and a low one that failed to was run longer, with twice the images. A band can step over a narrow saddle or a gain, or pass through a minimum or a hop that spans the cell, and so may join its ends too low. The search paired only minima whose O lie within 3.5 Å in the perfect film, and tried at most two hops between two O. But the film can shift two O together, so a last stage also allowed pairs whose O lie further apart, and any hop that was guessed to be low. It tried those that were likely to lower the way across, in up to six rounds. The long-range barrier is the top of the lowest way that was found from a site to its own periodic image, over the cell's lowest site, without the zero-point energy. The diffusivity D is that of one defect in equilibrium on the whole periodic network, as the mean of three axes. The search aims at the lowest way in any direction, so D is often that of one channel, which repeats from cell to cell. Rates are from harmonic transition-state theory with quantum modes and no thermal expansion, times Skodje and Truhlar's tunnelling factor for a parabolic barrier. A prefactor is one saddle's rate divided by exp(−barrier/kT), so it includes the zero-point energy, which the barrier leaves out. Every method's rate has r²SCAN's prefactor, in which any other mode within 15 cm⁻¹ of zero counts as 15. The modes are the whole cell's, at the search's settings. A site's share of the time includes its vibrations' free energy, and a rate from the lowest site counts only for that site's share. Only the sites and saddles that matter most were converged at 540 eV, and have their own hybrids and modes. The rest keep the search's energies, moved as those moved on average, though a hybrid can reorder them by a few tenths of an eV. A linear fit of ours, of the hybrids' energies to interatomic distances, then picked any further minima of charge +1 that a hybrid might put under the lowest, and up to three of those were converged too. One was passed over if it lay in another relaxed film, or if its own or a neighbour's undoing showed a gain in r²SCAN, or by that fit one of over half its depth in a hybrid. No value is the fit's. It also picked saddles to converge, where their assumed heights made a hybrid's way across seem too low or too high. A step's free energy is never taken as lower than that of either end. Where unconverged minima more than halved D in that way, the weightiest were converged too. A missed hop would make D too low, and a missed deeper site too high. A real film also has rarer and deeper sites than one cell, and other defects that trap, so fewer defects should move more slowly there. A formation energy has the Fermi level at the same method's conduction edge, with the atoms at rest, counts O from ½O₂ and H from ½H₂, and has Kumagai and Oba's correction for a charge's images, as the mean over the cell's converged structures at that charge. The level is the Fermi level at which the lowest forms that were found at the two charges tie, wherever they lie in the cell. It's counted from that edge, so one in the gap is negative. D at the edge is for the Fermi level at the conduction edge, if the proton freely becomes the cell's lowest hydride or, where that was searched, its lowest hydroxyl beside two trapped electrons, which are assumed not to move. It counts H's own three modes in each. A hydride can in fact hop, which may raise it by several decades where the (+1/−1) level is in the gap, while a lower form at −1 would lower it. In, Ga and Zn count as bonded to O within 2.65, 2.35 and 2.5 Å, and to H within 2.45, 2.2 and 2.25. A bond to O is broken or made if it passes that by 0.15 Å on both sides.", "film's_making": "The film is modelled by 8 cubic, periodic and stoichiometric cells of 180 atoms, with no surface and no hydrogen of their own. A learned potential cooled each from a melt, at 10 K/ps from 1,900 to 700 K, at no pressure. r²SCAN relaxed the cells to zero pressure, though a cube keeps a shear stress of about 1 GPa, and aged them: it put a vacancy (neutral, and +2) or a proton at each O, or a hydride beside each metal atom, relaxed, undid that and relaxed again, and kept any form that was over 0.04 eV lower with no O–O or metal–metal bond. A wider search can still find lower ones. A sputtered or ALD film isn't made so, and its structure may differ.", "known_errors": "In six cells of different compositions, r²SCAN's search went on with more starts at every O and about 70% more hops, but within its limits on which minima it pairs. That moved the barrier by at most 0.04 eV (3%), and D at 300 °C by at most 0.4 of a decade. An anneal by a learned potential, of 32 ps at up to 900 K, then led to a deeper site in two, by 0.12 and 0.18 eV (9 and 15% of the barrier, and about a decade in D), or in all six, by up to 0.5, if changes that span the cell count. In 14 cells the lowest site and the two weightiest saddles were converged again in a cell eight times as large, in r²SCAN at the lower cutoff and with no new search. The heights of 27 saddles moved by 0.12 eV (root mean square; 9% of the mean barrier), and by up to 0.3, while 1 didn't converge. None of those cells was of lowered density. Some of a site's depth in a hybrid may be a gain of the film's that r²SCAN lacks. The remaining tests were of single hops in such films. At the full cutoff and with opposite finite differences, 12 hops' r²SCAN prefactors moved by 0.08 of a decade (root mean square; 20%), but the harmonic approximation itself wasn't tested. At the same structures, 31 r²SCAN barriers differed in VASP by 0.05 eV (root mean square; 6%). Against the RPA at the same structures, 36 barriers of defects with H were on average 12% lower in r²SCAN, and 7 to 8% in HSE06 and DD-PBE0, while HISS's scattered by 12%. For 24 of bare vacancies, the root mean square difference was 5% in HSE06 and DD-PBE0, 10% in r²SCAN and 14% in HISS.", "lab_check": "For H⁺ in crystalline In₂O₃, HSE06's diffusivity at 450 °C was 6 times the measured one, within our bar of 30 times, but its activation energy was 44% (0.21 eV) too high, which misses our bar of 25%. In amorphous InGaZnO₄, HSE06's diffusivity (a geometric mean of eight cells) was off from four measured ones by a factor of 12 (from the logarithms' root mean square), within the bar of 30, being about 12 times too low at 100 °C and 19 times too high at 400. Its activation energy was 54% (0.44 eV) over the slope through those four, which misses the bar of 25%, and the other methods' were 46 to 68% over. The search was widened after the first comparison, in which HSE06 had a factor of 14 and 61%. The four are from one study, by way of a later paper's figure, of films rich in H whose ratio we took to be 1:1:1, and don't lie on one line: deuterium's slope up to 200 °C is 0.89 eV, and H's from 300 °C is 1.29. In crystalline ZnO, where we set no bar as measured slopes disagree, HSE06's diffusivity at 300 °C was about 85 times two measured ones, which traps may lower. Models of films' anneals and transistors' drift that were built on like calculations have missed their tests against measurements.", "cell": {"name": "cell 2", "atoms": "In24 Ga48 O108", "film's_density_g/cm³": 5.82, "defects_per_cm³": "4e+20"}, "search": "480 relaxations and 376 tried hops (16 of them in the last stage) gave 281 minima and 297 saddles that were kept. Of those, 4 sites and 16 tops were converged at 540 eV and kept, which in r²SCAN at 300 °C have 99% of the defect's time and 79% of the resistance. The main ones are given.", "lowest_sites": [{"site": "O 85 (In2Ga)", "hydrogen": [{"nearest_O_Å": 0.982, "next_O_Å": 1.82, "between_those_O_Å": 2.77, "nearest_O's_metals": "In at 2.10 Å (6 O), In at 2.19 Å (6 O)", "Bader_charge_e": 0.6}], "film's_change": {"furthest_move": "Ga by 0.61 Å", "move_over_0.5_Å": "1 Ga", "bonds_broken": "1 Ga–O"}, "over_the_lowest_eV": {"r²SCAN": 0.0, "HSE06": 0.0, "DD-PBE0": 0.0, "HISS": 0.0, "HSE06, relaxed": 0.0}, "share_of_the_defect's_time_in_r²SCAN": {"100 °C": "2%", "400 °C": "2%"}}, {"site": "O 123 (Ga3)", "hydrogen": [{"nearest_O_Å": 0.975, "next_O_Å": 2.36, "between_those_O_Å": 2.58, "nearest_O's_metals": "Ga at 1.89 Å (4 O), Ga at 2.02 Å (5 O)", "Bader_charge_e": 0.61}], "film's_change": {"furthest_move": "O by 0.64 Å", "move_over_0.5_Å": "1 O", "bonds_broken": "1 Ga–O"}, "over_the_lowest_eV": {"r²SCAN": 0.02, "HSE06": 0.15, "DD-PBE0": 0.19, "HISS": 0.31, "HSE06, relaxed": 0.15}, "share_of_the_defect's_time_in_r²SCAN": {"100 °C": "75%", "400 °C": "70%"}}], "lowest_way_across_in_r²SCAN": {"steps": 16, "sites": "O 76 (Ga3), O 113 (Ga3), O 123 (Ga3), O 155 (Ga3), O 175 (InGa2), O 97 (In2Ga), O 78 (In3Ga), O 76 (Ga3)"}, "limiting_steps": [{"step": "the proton turns on its O", "top": "a saddle", "sites": ["Ga3"], "H_moves_Å": 2.57, "film's_change": {"furthest_move": "O by 0.74 Å", "move_over_0.5_Å": "1 O", "bonds_made": "3 Ga–O"}, "hydrogen": [{"nearest_O_Å": 0.964, "next_O_Å": 2.02, "between_those_O_Å": 2.58, "nearest_O's_metals": "Ga at 1.88 Å (4 O), Ga at 1.97 Å (6 O)", "Bader_charge_e": 0.55}], "atoms_within_3.5_Å_of_the_moving_H_xyz": "H 0.00 0.00 0.00; O -0.66 0.20 0.67; O 0.29 -1.96 -0.37; Ga -1.32 -1.66 0.60; Ga 1.81 1.28 -0.21; Ga -0.16 1.19 2.19; O 0.49 2.30 -1.18; O 2.53 -0.38 0.65; Ga -0.40 -1.71 -2.02; O -2.20 -1.32 -1.11; O 0.96 2.32 1.26; O -0.45 -0.17 -3.04; O 2.35 0.62 -1.94; O 0.12 -2.08 2.36; In 1.75 -2.45 1.09; O -1.94 1.69 2.34; O -2.68 -1.31 1.81", "imaginary_wavenumber_cm⁻¹": 419, "over_the_lowest_site_eV": {"r²SCAN": 1.15, "HSE06": 1.19, "DD-PBE0": 1.19, "HISS": 1.21, "HSE06, relaxed": 1.19}, "prefactor_from_r²SCAN's_lowest_site_THz": {"100 °C": 15.0, "200 °C": 16.0, "300 °C": 16.0, "400 °C": 16.0}, "share_of_the_network's_resistance_in_r²SCAN": {"100 °C": "20%", "400 °C": "3%"}, "sets_the_barrier_in": ["r²SCAN", "HSE06", "HSE06, relaxed"]}, {"step": "the proton turns on its O", "top": "a saddle", "sites": ["Ga3"], "H_moves_Å": 2.26, "film's_change": {"furthest_move": "O by 0.40 Å"}, "hydrogen": [{"nearest_O_Å": 0.961, "next_O_Å": 1.87, "between_those_O_Å": 2.58, "nearest_O's_metals": "Ga at 1.86 Å (5 O), Ga at 1.87 Å (4 O)", "Bader_charge_e": 0.6}], "atoms_within_3.5_Å_of_the_moving_H_xyz": "H 0.00 0.00 0.00; O 0.49 0.59 0.58; O 0.40 -1.76 -0.49; Ga -1.25 -1.77 0.34; Ga 1.91 1.20 -0.44; O -1.99 -1.08 -1.25; Ga 0.08 1.56 2.13; Ga -0.12 -1.57 -2.22; O 0.76 2.50 -1.25; O 0.32 -1.96 2.18; O 2.98 -0.46 0.41; O -1.74 1.63 1.98; In 1.97 -2.33 0.93; O -2.47 -1.27 1.59; O -0.26 -0.03 -3.22; O 2.53 0.66 -2.12", "imaginary_wavenumber_cm⁻¹": 702, "over_the_lowest_site_eV": {"r²SCAN": 1.22, "HSE06": 1.21, "DD-PBE0": 1.21, "HISS": 1.19, "HSE06, relaxed": 1.21}, "prefactor_from_r²SCAN's_lowest_site_THz": {"100 °C": 120.0, "200 °C": 120.0, "300 °C": 110.0, "400 °C": 120.0}, "share_of_the_network's_resistance_in_r²SCAN": {"100 °C": "19%", "400 °C": "7%"}}, {"step": "the film rearranges about the defect", "top": "a saddle", "sites": ["In2Ga"], "H_moves_Å": 0.2, "film's_change": {"furthest_move": "In by 0.97 Å", "move_over_0.5_Å": "1 In and 2 O", "bonds_broken": "1 In–O", "bonds_made": "1 In–O"}, "hydrogen": [{"nearest_O_Å": 0.993, "next_O_Å": 1.82, "between_those_O_Å": 2.78, "nearest_O's_metals": "Ga at 1.91 Å (4 O), In at 2.13 Å (5 O)", "Bader_charge_e": 0.6}], "atoms_within_3.5_Å_of_the_moving_H_xyz": "H 0.00 0.00 0.00; O 0.99 0.11 0.03; O -1.78 0.28 0.23; Ga 1.51 0.46 -1.76; O -0.15 1.00 -2.29; In 1.44 -0.85 1.89; In -1.07 1.70 1.52; In -1.87 -0.25 -1.95; O 0.06 0.42 2.81; O 1.02 -2.67 0.67; O -1.93 -2.11 -1.03; Ga -0.58 -3.12 -0.34; O -1.52 -2.14 1.94; In -3.06 -1.45 0.60", "imaginary_wavenumber_cm⁻¹": 60, "over_the_lowest_site_eV": {"r²SCAN": 1.05, "HSE06": 1.09, "DD-PBE0": 1.09, "HISS": 1.09, "HSE06, relaxed": 1.09}, "prefactor_from_r²SCAN's_lowest_site_THz": {"100 °C": 7.9, "200 °C": 8.2, "300 °C": 8.3, "400 °C": 8.3}, "share_of_the_network's_resistance_in_r²SCAN": {"100 °C": "14%", "400 °C": "16%"}}, {"step": "the proton moves to another O", "top": "a saddle", "sites": ["In3Ga", "In2Ga"], "H_moves_Å": 1.18, "film's_change": {"furthest_move": "O by 0.39 Å"}, "hydrogen": [{"nearest_O_Å": 1.166, "next_O_Å": 1.31, "between_those_O_Å": 2.44, "nearest_O's_metals": "Ga at 1.89 Å (4 O), In at 2.11 Å (5 O), In at 2.62 Å (6 O)", "Bader_charge_e": 0.6}], "atoms_within_3.5_Å_of_the_moving_H_xyz": "H 0.00 0.00 0.00; O 1.16 0.15 0.01; O -1.28 0.24 0.15; In -0.41 1.78 1.33; Ga 1.78 0.43 -1.75; In -1.53 -0.27 -2.08; O 0.16 0.98 -2.43; In 1.74 -0.86 1.77; O 0.37 0.37 2.78; O -1.61 -2.12 -1.11; O 1.33 -2.69 0.57; O -1.21 -2.15 1.86; In -2.71 -1.44 0.53; Ga -0.27 -3.14 -0.44; O -1.62 3.02 -0.12", "imaginary_wavenumber_cm⁻¹": 761, "over_the_lowest_site_eV": {"r²SCAN": 1.08, "HSE06": 1.18, "DD-PBE0": 1.21, "HISS": 1.31, "HSE06, relaxed": 1.18}, "prefactor_from_r²SCAN's_lowest_site_THz": {"100 °C": 1000.0, "200 °C": 500.0, "300 °C": 310.0, "400 °C": 230.0}, "share_of_the_network's_resistance_in_r²SCAN": {"100 °C": "0%", "400 °C": "1%"}, "sets_the_barrier_in": ["DD-PBE0", "HISS"]}], "long-range_barrier_eV": {"r²SCAN": 1.15, "HSE06": 1.19, "DD-PBE0": 1.21, "HISS": 1.31, "HSE06, relaxed": 1.19}, "its_range_across_methods": {"eV": 0.16, "percent_of_their_mean": 13}, "that_barrier_plus_the_lowest_site's_formation_energy_eV": {"r²SCAN": 0.28, "HSE06": 0.42, "DD-PBE0": 0.84, "HISS": 0.78, "HSE06, relaxed": 0.45}, "level_(+1/−1)_between_the_lowest_forms,_with_H⁻_alone_at_−1,_from_the_conduction_edge_eV": {"r²SCAN": 0.91, "HSE06": 0.77, "DD-PBE0": 0.35, "HISS": 0.43, "HSE06, relaxed": 0.73}, "that_level_with_the_lower_of_H⁻_and_a_hydroxyl_beside_two_trapped_electrons_eV": {"r²SCAN": 0.51, "HSE06": 0.31, "DD-PBE0": -0.11, "HISS": -0.01, "HSE06, relaxed": 0.29}, "methods_agree_on_that_one's_sign": false, "diffusivity": {"100 °C": {"log10_of_D_in_cm²/s": {"r²SCAN": -17.7, "HSE06": -16.8, "DD-PBE0": -16.7, "HISS": -17.1, "HSE06, relaxed": -16.8}, "range_in_decades": 1.0, "log10_of_D_at_the_edge": {"r²SCAN": -17.7, "HSE06": -16.8, "DD-PBE0": -19.7, "HISS": -17.7, "HSE06, relaxed": -16.8}, "proton's_over_deuteron's_in_r²SCAN": 1.7}, "200 °C": {"log10_of_D_in_cm²/s": {"r²SCAN": -14.3, "HSE06": -13.6, "DD-PBE0": -13.5, "HISS": -13.7, "HSE06, relaxed": -13.7}, "range_in_decades": 0.8, "log10_of_D_at_the_edge": {"r²SCAN": -14.3, "HSE06": -13.6, "DD-PBE0": -15.7, "HISS": -14.2, "HSE06, relaxed": -13.7}, "proton's_over_deuteron's_in_r²SCAN": 1.7}, "300 °C": {"log10_of_D_in_cm²/s": {"r²SCAN": -12.1, "HSE06": -11.6, "DD-PBE0": -11.5, "HISS": -11.6, "HSE06, relaxed": -11.6}, "range_in_decades": 0.6, "log10_of_D_at_the_edge": {"r²SCAN": -12.1, "HSE06": -11.6, "HSE06, relaxed": -11.6}, "proton's_over_deuteron's_in_r²SCAN": 1.7}, "400 °C": {"log10_of_D_in_cm²/s": {"r²SCAN": -10.5, "HSE06": -10.2, "DD-PBE0": -10.1, "HISS": -10.1, "HSE06, relaxed": -10.2}, "range_in_decades": 0.4, "log10_of_D_at_the_edge": {"r²SCAN": -10.5, "HSE06": -10.2, "DD-PBE0": -11.3, "HISS": -10.5, "HSE06, relaxed": -10.2}, "proton's_over_deuteron's_in_r²SCAN": 1.7}}, "Arrhenius_fit_of_D": {"activation_energy_eV": {"r²SCAN": 1.19, "HSE06": 1.1, "DD-PBE0": 1.09, "HISS": 1.17, "HSE06, relaxed": 1.1}, "log10_of_D0_in_cm²/s": {"r²SCAN": -1.6, "HSE06": -1.9, "DD-PBE0": -1.9, "HISS": -1.3, "HSE06, relaxed": -2.0}}, "notes": ["The defect was undone at 77 minima of charge +1, and the film gained under 0.05 eV at each."], "run_times": ["rough r²SCAN relaxations of a search, in our DFT code, 68 runs (180 atoms): 39 to 231 s each on 4 vCPUs (AMD EPYC, Intel Xeon).", "rough r²SCAN searches for saddles, from guesses or nudged elastic bands, with their descents, in our DFT code, 199 runs (181 atoms): 91 to 4,299 s each on 4 vCPUs (AMD EPYC, Intel Xeon).", "rough r²SCAN searches for saddles, from guesses or nudged elastic bands, with their descents, in our DFT code, 16 runs (181 atoms): 88 to 1,063 s each on 8 vCPUs (AMD EPYC, Intel Xeon).", "rough r²SCAN relaxations of a search, in our DFT code, 15 runs (180 atoms): 30 to 110 s each on 8 vCPUs (AMD EPYC, Intel Xeon).", "r²SCAN relaxation and single point, in our DFT code, 4 runs (181 atoms): 170 to 273 s each on 8 vCPUs (AMD EPYC, Intel Xeon).", "single points in HSE06, DD-PBE0, HISS, with the search for lower states, in our DFT code, 20 runs (181 atoms): 41 to 58 s each on one H100.", "HSE06 relaxation and single point, in our DFT code, 4 runs (181 atoms): 25 to 29 s each on one H100.", "the whole cell's rough r²SCAN force constants, by finite differences, in our DFT code, 20 runs (181 atoms): 143 to 194 s each on one H100.", "r²SCAN saddle search and single point, in our DFT code, 16 runs (181 atoms): 218 to 857 s each on 8 vCPUs (AMD EPYC, Intel Xeon).", "HSE06 saddle search and single point, in our DFT code, 16 runs (181 atoms): 29 to 47 s each on one H100.", "the molecule H₂ in each method, in our DFT code (2 atoms): 43 s on one H200."]}